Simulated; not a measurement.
{"formula": "In3ZrF7", "space_group": "P1", "property": "infrared spectrum", "method": {"name": "r²SCAN+rVV10, from the harmonic vibrations at Γ and the Born charges, with the response to a field in r²SCAN", "program": "dft", "known_error": "In our tests of r²SCAN on 200 measured infrared and Raman lines of 41 crystals, half of the frequencies were within 1.6% and nine in ten within 7%, soft ones worst, but no intensity was compared with a measurement."}, "notes": ["By symmetry, the optical modes are 30A, seen in both Raman and infrared spectra.", "Only a few kinds of bond are examined in naming a mode's motion, so it may also stretch others.", "The lines are at their harmonic, transverse frequencies. Stability away from Γ wasn't calculated. Intensities are areas, averaged over directions and for a mole of the formula as it's written. A relative one has the largest as 100. Only the main shares of the kinetic energy are given.", "The remaining notes are on the crystal's structure and ground state.", "The gap of a halide in r²SCAN+rVV10 is typically 25 to 35% too narrow, by our tests."], "caution": "The crystal's structure or ground state is in some doubt; see the notes after the results.", "structure": {"cell": {"a": 5.223, "b": 6.39, "c": 6.407, "alpha": 105.53, "beta": 108.59, "gamma": 93.67}, "sites": [["In", "1a", 0, 0, 0], ["In", "1a", 0.2356, 0.77, 0.447], ["In", "1a", 0.7243, 0.1811, 0.4178], ["Zr", "1a", 0.4773, 0.4727, 0.8978], ["F", "1a", 0.1809, 0.3808, 0.5752], ["F", "1a", 0.201, 0.3627, 0.0189], ["F", "1a", 0.3697, 0.7727, -0.0757], ["F", "1a", 0.5876, 0.1721, 0.822], ["F", "1a", 0.7428, 0.5587, 0.7539], ["F", "1a", 0.7596, 0.5726, 0.2164], ["F", "1a", 0.9773, 0.972, 0.6392]], "relaxed_in": "r²SCAN+rVV10", "starting_structure": "a calculated one from the Alexandria database"}, "values": {"infrared_active_lines": 30, "strongest_line_cm-1": 462, "its_intensity_km_per_mol": 741, "total_intensity_km_per_mol": 4834, "highest_polar_longitudinal_frequency_cm-1": 566, "lines": [{"frequency_cm-1": 43, "symmetry": "A", "relative_intensity": 26, "raman_active": true, "kinetic_energy": "In 51%, F 40%"}, {"frequency_cm-1": 48, "symmetry": "A", "relative_intensity": 10, "raman_active": true, "kinetic_energy": "In 69%, F 25%"}, {"frequency_cm-1": 53, "symmetry": "A", "relative_intensity": 10, "raman_active": true, "kinetic_energy": "In 88%"}, {"frequency_cm-1": 64, "symmetry": "A", "relative_intensity": 24, "raman_active": true, "kinetic_energy": "In 73%, F 23%"}, {"frequency_cm-1": 66, "symmetry": "A", "relative_intensity": 9, "raman_active": true, "kinetic_energy": "In 81%, F 18%"}, {"frequency_cm-1": 70, "symmetry": "A", "relative_intensity": 4, "raman_active": true, "kinetic_energy": "In 79%, F 19%"}, {"frequency_cm-1": 80, "symmetry": "A", "relative_intensity": 15, "raman_active": true, "kinetic_energy": "F 48%, In 37%, Zr 15%"}, {"frequency_cm-1": 83, "symmetry": "A", "relative_intensity": 3, "raman_active": true, "kinetic_energy": "F 57%, In 41%"}, {"frequency_cm-1": 91, "symmetry": "A", "relative_intensity": 14, "raman_active": true, "kinetic_energy": "F 63%, In 28%"}, {"frequency_cm-1": 110, "symmetry": "A", "relative_intensity": 1, "raman_active": true, "kinetic_energy": "F 66%, In 29%"}, {"frequency_cm-1": 111, "symmetry": "A", "relative_intensity": 5, "raman_active": true, "kinetic_energy": "F 72%, In 26%"}, {"frequency_cm-1": 121, "symmetry": "A", "relative_intensity": 4, "raman_active": true, "kinetic_energy": "F 89%"}, {"frequency_cm-1": 130, "symmetry": "A", "relative_intensity": 18, "raman_active": true, "kinetic_energy": "F 63%, In 35%"}, {"frequency_cm-1": 136, "symmetry": "A", "relative_intensity": 4, "raman_active": true, "kinetic_energy": "F 93%"}, {"frequency_cm-1": 137, "symmetry": "A", "relative_intensity": 9, "raman_active": true, "kinetic_energy": "F 83%, In 17%"}, {"frequency_cm-1": 143, "symmetry": "A", "relative_intensity": 4, "raman_active": true, "kinetic_energy": "F 70%, In 25%"}, {"frequency_cm-1": 176, "symmetry": "A", "relative_intensity": 21, "raman_active": true, "kinetic_energy": "F 67%, Zr 30%"}, {"frequency_cm-1": 187, "symmetry": "A", "relative_intensity": 18, "raman_active": true, "kinetic_energy": "F 72%, Zr 23%"}, {"frequency_cm-1": 195, "symmetry": "A", "relative_intensity": 38, "raman_active": true, "kinetic_energy": "F 64%, Zr 26%"}, {"frequency_cm-1": 206, "symmetry": "A", "relative_intensity": 5, "raman_active": true, "kinetic_energy": "F 94%"}, {"frequency_cm-1": 221, "symmetry": "A", "relative_intensity": 8, "raman_active": true, "kinetic_energy": "F 95%"}, {"frequency_cm-1": 230, "symmetry": "A", "relative_intensity": 3, "raman_active": true, "kinetic_energy": "F 99%"}, {"frequency_cm-1": 237, "symmetry": "A", "relative_intensity": 8, "raman_active": true, "kinetic_energy": "F 95%"}, {"frequency_cm-1": 275, "symmetry": "A", "relative_intensity": 52, "raman_active": true, "kinetic_energy": "F 93%"}, {"frequency_cm-1": 419, "symmetry": "A", "relative_intensity": 56, "raman_active": true, "kinetic_energy": "F 89%", "motion": "stretches Zr–F"}, {"frequency_cm-1": 447, "symmetry": "A", "relative_intensity": 40, "raman_active": true, "kinetic_energy": "F 88%", "motion": "stretches Zr–F"}, {"frequency_cm-1": 457, "symmetry": "A", "relative_intensity": 79, "raman_active": true, "kinetic_energy": "F 81%, Zr 19%", "motion": "stretches Zr–F"}, {"frequency_cm-1": 462, "symmetry": "A", "relative_intensity": 100, "raman_active": true, "kinetic_energy": "F 76%, Zr 24%", "motion": "stretches Zr–F"}, {"frequency_cm-1": 474, "symmetry": "A", "relative_intensity": 62, "raman_active": true, "kinetic_energy": "F 77%, Zr 23%", "motion": "stretches Zr–F"}, {"frequency_cm-1": 565, "symmetry": "A", "relative_intensity": 0, "raman_active": true, "kinetic_energy": "F 100%", "motion": "stretches Zr–F"}]}, "ground_state": {"method": "r²SCAN+rVV10", "program": "dft", "energy_above_hull_meV_per_atom": 60, "magnetic_order": "none"}, "notes_on_the_results": {"notes": ["The Born charges, as means over directions and each element's atoms, are 2.03 for In, 5.40 for Zr and −1.64 for F. A line's dipole needn't follow from the mean Born charges, since their principal values run from 1.77 to 2.69 for In and from −2.96 to −0.44 for F.", "The remaining notes are on the crystal's structure and ground state.", "The crystal's relaxation moved far from the starting structure."]}, "run_times": {"this_property": ["r²SCAN+rVV10 finite-difference Γ-point phonons with their ground state (11 atoms, 80 k-points): 2.5 min on 16 vCPUs (AMD EPYC).", "r²SCAN DFPT permittivity and Born charges with their ground state (11 atoms, 80 k-points, further k-points of its own for the field's response): 25 s on 16 vCPUs (AMD EPYC).", "Together these used 47 vCPU-minutes."]}}